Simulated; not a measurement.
{"material": "amorphous Ho₀.₉Ga₀.₁O₁.₅ on GaN", "family": "amorphous insulators on GaN and silicon carbide", "design": {"channel": "GaN", "host": "Ho", "guest": "Ga", "share": 0.1, "nitrogen": 0}, "what": "one periodic stack of partly crystallised Ho₀.₉Ga₀.₁O₁.₅ and GaN(0001), with two interfaces", "formula": "Ga124Ho38H18N120O72", "method": "Quenched from the melt with the learned potential PET-MAD, and partly relaxed in r²SCAN (our DFT code) with the channel's inner planes held. The barriers use this stack's line-up, HSE06 edges for the channel, and dielectric-dependent PBE0 edges for the vibrating glass. The channel is two mirrored halves, whose backs are capped with hydrogen and face each other across a gap.", "check_against_measurements": {"summary": "Barriers for holes were compared with 18 photoemission values from three groups, mostly of simple oxides on GaN. A change of insulator within one group's values was 0.63 eV off, against 1.03 eV for predicting no change, but among the metal oxides alone it was hardly better than predicting no change. Barriers for electrons failed the same check (1.6 eV off, no better than no change), and oxynitrides, the interface's own dipole and the other properties are unchecked.", "properties": {"barrier for holes": {"bar": "missed, with an error in a change of 0.63 eV, where 0.5 was allowed and predicting no change gives 1.03", "least_change_taken_as_resolved": "0.65 eV"}}, "failed": {"barrier for electrons": "an error in a change of 1.63 eV, against a bar of 0.50 and 1.60 for predicting no change"}}, "known_limit": "Against 12 measured cases on GaN and SiC, ten of this method's conduction edges were within about 0.8 eV, as often high as low. MgO's was about 3 eV too low, and that of an oxide of Al and Ti 1.5 eV too high. So a change in the barrier for electrons between insulators was no better than predicting none. Where our DFT code holds a lanthanide's 4f shell in the core, it uses pslibrary's PAW files with an added f projector. That projector was set by agreement with VASP, so a repeat in VASP isn't wholly independent.", "caveats": ["The learned potential treated Ho as Y. DFT has Ho with its 4f shell in the core, so the edges leave out any 4f levels.", "By our own rule, a cell is partly crystallised if its cations' strongest Bragg peak is over half a perfect crystal's. Glassy ones have 0.15 to 0.4 of it, and some lie between.", "The hybrid's gaps of these glasses can miss those of real films by about 2 eV either way. Silica's is 9.9 eV against a measured 8.9 (Afanas'ev and Stesmans, 2000), and MgO's barriers on GaN are 2.3 eV for holes and 0.1 for electrons, against a measured 1.2 and 2.8 (Supardan and colleagues, 2019)."], "quench_ps": 13.8, "partly_crystallised": true, "strongest_bragg_peak_of_the_cations": 0.507, "barriers_ev": {"electrons": 1.242, "holes": 1.117}, "r2scan_gap_at_one_k_point_ev": 2.346, "largest_force_left_ev_angstrom": 0.11, "structure_from_learned_potential": {"lattice_angstrom": [[9.567, 5.524, 0.0], [-9.567, 5.524, 0.0], [0.0, 0.0, 46.144]], "sites_fractional": [["Ga", 1.0, 0.5076, 0.611], ["Ga", 0.1713, 0.8423, 0.61], ["Ga", 0.9932, 0.9935, 0.6102], ["Ga", 0.1658, 0.3308, 0.6064], ["Ga", 0.3353, 0.6622, 0.6092], ["Ga", 0.333, 0.1691, 0.609], ["Ga", 0.5032, 0.5027, 0.5969], ["Ga", 0.6636, 0.836, 0.6067], ["Ga", 0.5009, 0.9983, 0.6097], ["Ga", 0.6688, 0.3302, 0.6063], ["Ga", 0.8197, 0.6585, 0.6093], ["Ga", 0.8388, 0.1732, 0.6096], ["N", 0.1697, 0.6706, 0.5964], ["N", 0.3384, 0.0065, 0.5945], ["N", 0.1624, 0.1603, 0.5947], ["N", 0.3325, 0.4976, 0.5923], ["N", 0.4946, 0.8312, 0.5939], ["N", 0.5007, 0.3329, 0.5932], ["N", 0.667, 0.6721, 0.5913], ["N", 0.8339, 0.0033, 0.5948], ["N", 0.6682, 0.1623, 0.5941], ["N", 0.8342, 0.501, 0.5944], ["N", 0.9937, 0.8267, 0.5961], ["N", 0.004, 0.3428, 0.5946], ["Ga", 0.1666, 0.6672, 0.5531], ["Ga", 0.3343, 0.0004, 0.5524], ["Ga", 0.1657, 0.1648, 0.5522], ["Ga", 0.3307, 0.5002, 0.5501], ["Ga", 0.4988, 0.8333, 0.552], ["Ga", 0.4997, 0.3301, 0.5504], ["Ga", 0.6699, 0.6701, 0.5497], ["Ga", 0.8344, 0.0015, 0.5524], ["Ga", 0.6669, 0.1646, 0.5521], ["Ga", 0.8346, 0.5008, 0.5521], ["Ga", 0.9995, 0.8327, 0.553], ["Ga", 0.9995, 0.3349, 0.5523], ["N", 0.0, 0.5, 0.5379], ["N", 0.1667, 0.8333, 0.5379], ["N", 0.0, 0.0, 0.5379], ["N", 0.1667, 0.3333, 0.5379], ["N", 0.3333, 0.6667, 0.5379], ["N", 0.3333, 0.1667, 0.5379], ["N", 0.5, 0.5, 0.5379], ["N", 0.6667, 0.8333, 0.5379], ["N", 0.5, 0.0, 0.5379], ["N", 0.6667, 0.3333, 0.5379], ["N", 0.8333, 0.6667, 0.5379], ["N", 0.8333, 0.1667, 0.5379], ["Ga", 0.0, 0.5, 0.4955], ["Ga", 0.1667, 0.8333, 0.4955], ["Ga", 0.0, 0.0, 0.4955], ["Ga", 0.1667, 0.3333, 0.4955], ["Ga", 0.3333, 0.6667, 0.4955], ["Ga", 0.3333, 0.1667, 0.4955], ["Ga", 0.5, 0.5, 0.4955], ["Ga", 0.6667, 0.8333, 0.4955], ["Ga", 0.5, 0.0, 0.4955], ["Ga", 0.6667, 0.3333, 0.4955], ["Ga", 0.8333, 0.6667, 0.4955], ["Ga", 0.8333, 0.1667, 0.4955], ["N", 0.1667, 0.6667, 0.4816], ["N", 0.3333, 1.0, 0.4816], ["N", 0.1667, 0.1667, 0.4816], ["N", 0.3333, 0.5, 0.4816], ["N", 0.5, 0.8333, 0.4816], ["N", 0.5, 0.3333, 0.4816], ["N", 0.6667, 0.6667, 0.4816], ["N", 0.8333, 1.0, 0.4816], ["N", 0.6667, 0.1667, 0.4816], ["N", 0.8333, 0.5, 0.4816], ["N", 0.0, 0.8333, 0.4816], ["N", 1.0, 0.3333, 0.4816], ["Ga", 0.1667, 0.6667, 0.4392], ["Ga", 0.3333, 1.0, 0.4392], ["Ga", 0.1667, 0.1667, 0.4392], ["Ga", 0.3333, 0.5, 0.4392], ["Ga", 0.5, 0.8333, 0.4392], ["Ga", 0.5, 0.3333, 0.4392], ["Ga", 0.6667, 0.6667, 0.4392], ["Ga", 0.8333, 1.0, 0.4392], ["Ga", 0.6667, 0.1667, 0.4392], ["Ga", 0.8333, 0.5, 0.4392], ["Ga", 0.0, 0.8333, 0.4392], ["Ga", 1.0, 0.3333, 0.4392], ["N", 0.0, 0.5, 0.4253], ["N", 0.1667, 0.8333, 0.4253], ["N", 0.0, 0.0, 0.4253], ["N", 0.1667, 0.3333, 0.4253], ["N", 0.3333, 0.6667, 0.4253], ["N", 0.3333, 0.1667, 0.4253], ["N", 0.5, 0.5, 0.4253], ["N", 0.6667, 0.8333, 0.4253], ["N", 0.5, 0.0, 0.4253], ["N", 0.6667, 0.3333, 0.4253], ["N", 0.8333, 0.6667, 0.4253], ["N", 0.8333, 0.1667, 0.4253], ["Ga", 0.0, 0.5, 0.3829], ["Ga", 0.1667, 0.8333, 0.3829], ["Ga", 0.0, 0.0, 0.3829], ["Ga", 0.1667, 0.3333, 0.3829], ["Ga", 0.3333, 0.6667, 0.3829], ["Ga", 0.3333, 0.1667, 0.3829], ["Ga", 0.5, 0.5, 0.3829], ["Ga", 0.6667, 0.8333, 0.3829], ["Ga", 0.5, 0.0, 0.3829], ["Ga", 0.6667, 0.3333, 0.3829], ["Ga", 0.8333, 0.6667, 0.3829], ["Ga", 0.8333, 0.1667, 0.3829], ["N", 0.1667, 0.6667, 0.369], ["N", 0.3333, 1.0, 0.369], ["N", 0.1667, 0.1667, 0.369], ["N", 0.3333, 0.5, 0.369], ["N", 0.5, 0.8333, 0.369], ["N", 0.5, 0.3333, 0.369], ["N", 0.6667, 0.6667, 0.369], ["N", 0.8333, 1.0, 0.369], ["N", 0.6667, 0.1667, 0.369], ["N", 0.8333, 0.5, 0.369], ["N", 0.0, 0.8333, 0.369], ["N", 1.0, 0.3333, 0.369], ["H", 0.3333, 1.0, 0.3469], ["H", 0.1667, 0.1667, 0.3469], ["H", 0.3333, 0.5, 0.3469], ["H", 0.5, 0.8333, 0.3469], ["H", 0.6667, 0.6667, 0.3469], ["H", 0.6667, 0.1667, 0.3469], ["H", 0.8333, 0.5, 0.3469], ["H", 0.0, 0.8333, 0.3469], ["H", 1.0, 0.3333, 0.3469], ["Ga", 0.9939, 0.4914, 0.0019], ["Ga", 0.1654, 0.8318, 0.0007], ["Ga", 0.0008, 0.9981, 0.0002], ["Ga", 0.1632, 0.3333, 0.9983], ["Ga", 0.331, 0.6664, 0.9981], ["Ga", 0.3334, 0.1668, 0.0075], ["Ga", 0.502, 0.5036, 0.9984], ["Ga", 0.663, 0.8313, 0.9987], ["Ga", 0.5025, 0.9999, 0.9994], ["Ga", 0.6701, 0.3387, 0.9977], ["Ga", 0.8371, 0.6693, 0.9989], ["Ga", 0.8332, 0.1653, 0.0], ["N", 0.1639, 0.6631, 0.0138], ["N", 0.3348, 0.0, 0.0142], ["N", 0.1669, 0.1689, 0.0139], ["N", 0.333, 0.4992, 0.0121], ["N", 0.4971, 0.8316, 0.0137], ["N", 0.501, 0.3356, 0.0133], ["N", 0.6668, 0.6667, 0.0131], ["N", 0.8318, 0.9968, 0.0136], ["N", 0.6672, 0.1706, 0.0129], ["N", 0.8309, 0.5002, 0.0142], ["N", 0.0005, 0.8331, 0.0146], ["N", 0.9999, 0.3282, 0.0151], ["Ga", 0.1668, 0.6659, 0.056], ["Ga", 0.3337, 0.9981, 0.0571], ["Ga", 0.1647, 0.1672, 0.0569], ["Ga", 0.3333, 0.5001, 0.0552], ["Ga", 0.4998, 0.8326, 0.0558], ["Ga", 0.5027, 0.336, 0.0566], ["Ga", 0.6672, 0.6673, 0.0555], ["Ga", 0.8325, 0.9992, 0.0558], ["Ga", 0.6672, 0.1678, 0.0555], ["Ga", 0.8329, 0.5003, 0.0561], ["Ga", 0.9995, 0.8328, 0.0563], ["Ga", 0.0001, 0.3324, 0.0566], ["N", 0.0, 0.5, 0.0702], ["N", 0.1667, 0.8333, 0.0702], ["N", 0.0, 0.0, 0.0702], ["N", 0.1667, 0.3333, 0.0702], ["N", 0.3333, 0.6667, 0.0702], ["N", 0.3333, 0.1667, 0.0702], ["N", 0.5, 0.5, 0.0702], ["N", 0.6667, 0.8333, 0.0702], ["N", 0.5, 0.0, 0.0702], ["N", 0.6667, 0.3333, 0.0702], ["N", 0.8333, 0.6667, 0.0702], ["N", 0.8333, 0.1667, 0.0702], ["Ga", 0.0, 0.5, 0.1126], ["Ga", 0.1667, 0.8333, 0.1126], ["Ga", 0.0, 0.0, 0.1126], ["Ga", 0.1667, 0.3333, 0.1126], ["Ga", 0.3333, 0.6667, 0.1126], ["Ga", 0.3333, 0.1667, 0.1126], ["Ga", 0.5, 0.5, 0.1126], ["Ga", 0.6667, 0.8333, 0.1126], ["Ga", 0.5, 0.0, 0.1126], ["Ga", 0.6667, 0.3333, 0.1126], ["Ga", 0.8333, 0.6667, 0.1126], ["Ga", 0.8333, 0.1667, 0.1126], ["N", 0.1667, 0.6667, 0.1264], ["N", 0.3333, 1.0, 0.1264], ["N", 0.1667, 0.1667, 0.1264], ["N", 0.3333, 0.5, 0.1264], ["N", 0.5, 0.8333, 0.1264], ["N", 0.5, 0.3333, 0.1264], ["N", 0.6667, 0.6667, 0.1264], ["N", 0.8333, 1.0, 0.1264], ["N", 0.6667, 0.1667, 0.1264], ["N", 0.8333, 0.5, 0.1264], ["N", 0.0, 0.8333, 0.1264], ["N", 1.0, 0.3333, 0.1264], ["Ga", 0.1667, 0.6667, 0.1689], ["Ga", 0.3333, 1.0, 0.1689], ["Ga", 0.1667, 0.1667, 0.1689], ["Ga", 0.3333, 0.5, 0.1689], ["Ga", 0.5, 0.8333, 0.1689], ["Ga", 0.5, 0.3333, 0.1689], ["Ga", 0.6667, 0.6667, 0.1689], ["Ga", 0.8333, 1.0, 0.1689], ["Ga", 0.6667, 0.1667, 0.1689], ["Ga", 0.8333, 0.5, 0.1689], ["Ga", 0.0, 0.8333, 0.1689], ["Ga", 1.0, 0.3333, 0.1689], ["N", 0.0, 0.5, 0.1827], ["N", 0.1667, 0.8333, 0.1827], ["N", 0.0, 0.0, 0.1827], ["N", 0.1667, 0.3333, 0.1827], ["N", 0.3333, 0.6667, 0.1827], ["N", 0.3333, 0.1667, 0.1827], ["N", 0.5, 0.5, 0.1827], ["N", 0.6667, 0.8333, 0.1827], ["N", 0.5, 0.0, 0.1827], ["N", 0.6667, 0.3333, 0.1827], ["N", 0.8333, 0.6667, 0.1827], ["N", 0.8333, 0.1667, 0.1827], ["Ga", 0.0, 0.5, 0.2251], ["Ga", 0.1667, 0.8333, 0.2251], ["Ga", 0.0, 0.0, 0.2251], ["Ga", 0.1667, 0.3333, 0.2251], ["Ga", 0.3333, 0.6667, 0.2251], ["Ga", 0.3333, 0.1667, 0.2251], ["Ga", 0.5, 0.5, 0.2251], ["Ga", 0.6667, 0.8333, 0.2251], ["Ga", 0.5, 0.0, 0.2251], ["Ga", 0.6667, 0.3333, 0.2251], ["Ga", 0.8333, 0.6667, 0.2251], ["Ga", 0.8333, 0.1667, 0.2251], ["N", 0.1667, 0.6667, 0.239], ["N", 0.3333, 1.0, 0.239], ["N", 0.1667, 0.1667, 0.239], ["N", 0.3333, 0.5, 0.239], ["N", 0.5, 0.8333, 0.239], ["N", 0.5, 0.3333, 0.239], ["N", 0.6667, 0.6667, 0.239], ["N", 0.8333, 1.0, 0.239], ["N", 0.6667, 0.1667, 0.239], ["N", 0.8333, 0.5, 0.239], ["N", 0.0, 0.8333, 0.239], ["N", 1.0, 0.3333, 0.239], ["H", 0.3333, 1.0, 0.2611], ["H", 0.1667, 0.1667, 0.2611], ["H", 0.3333, 0.5, 0.2611], ["H", 0.5, 0.8333, 0.2611], ["H", 0.6667, 0.6667, 0.2611], ["H", 0.6667, 0.1667, 0.2611], ["H", 0.8333, 0.5, 0.2611], ["H", 0.0, 0.8333, 0.2611], ["H", 1.0, 0.3333, 0.2611], ["O", 0.8898, 0.3498, 0.7924], ["O", 0.8356, 0.4963, 0.8567], ["Ho", 0.817, 0.1221, 0.7978], ["O", 0.8405, 0.6697, 0.9593], ["O", 0.1234, 0.1056, 0.7195], ["Ho", 0.602, 0.062, 0.8685], ["O", 0.32, 0.6673, 0.9582], ["Ho", 0.2434, 0.0279, 0.7463], ["O", 0.666, 0.9101, 0.8957], ["O", 0.4212, 0.9655, 0.9007], ["O", 0.4819, 0.8439, 0.7234], ["O", 0.4255, 0.118, 0.7183], ["O", 0.628, 0.5161, 0.8299], ["O", 0.3956, 0.9552, 0.7701], ["Ho", 0.1561, 0.1584, 0.6723], ["O", 0.5122, 0.5023, 0.9575], ["O", 0.8931, 0.2214, 0.6475], ["O", 0.9882, 0.2725, 0.7058], ["O", 0.797, 0.4751, 0.7282], ["O", 0.4155, 0.4355, 0.8856], ["Ho", 0.569, 0.0546, 0.7409], ["O", 0.9268, 0.1786, 0.9066], ["Ho", 0.9039, 0.0304, 0.8705], ["O", 0.619, 0.2364, 0.8361], ["O", 0.0559, 0.4508, 0.91], ["Ho", 0.4463, 0.1187, 0.8073], ["Ho", 0.5231, 0.1639, 0.9316], ["O", 0.6089, 0.2525, 0.7729], ["Ho", 0.7656, 0.4487, 0.8097], ["Ho", 0.1682, 0.1661, 0.8098], ["O", 0.6954, 0.5713, 0.9017], ["Ho", 0.9121, 0.7193, 0.8748], ["O", 0.8071, 0.1361, 0.846], ["O", 0.2315, 0.3919, 0.8066], ["O", 0.0028, 0.5397, 0.6529], ["Ho", 0.4574, 0.4847, 0.6688], ["O", 0.8201, 0.8308, 0.7344], ["Ho", 0.5933, 0.7332, 0.7432], ["O", 0.217, 0.7159, 0.7951], ["O", 0.3769, 0.6849, 0.8918], ["O", 0.9745, 0.4565, 0.963], ["Ho", 0.9087, 0.3573, 0.8746], ["Ho", 0.5817, 0.6895, 0.873], ["O", 0.1284, 0.807, 0.7317], ["O", 0.8444, 0.1612, 0.9605], ["Ho", 0.3347, 0.375, 0.9301], ["Ho", 0.2015, 0.3349, 0.7424], ["O", 0.9391, 0.6495, 0.7888], ["Ho", 0.1401, 0.9575, 0.9298], ["Ga", 0.8138, 0.1614, 0.6822], ["O", 0.6473, 0.9112, 0.7822], ["O", 0.1036, 0.495, 0.8486], ["Ho", 0.4482, 0.7969, 0.8039], ["Ho", 0.2513, 0.4257, 0.8565], ["Ho", 0.1089, 0.4924, 0.8007], ["Ho", 0.485, 0.8312, 0.9303], ["O", 0.1702, 0.8326, 0.9615], ["Ho", 0.2685, 0.7157, 0.7439], ["Ho", 0.4864, 0.807, 0.6757], ["Ho", 0.1222, 0.6351, 0.9389], ["Ho", 0.7789, 0.4762, 0.6767], ["Ho", 0.5894, 0.3824, 0.8672], ["O", 0.0975, 0.7996, 0.8448], ["Ho", 0.7929, 0.8087, 0.6756], ["O", 0.3995, 0.6291, 0.769], ["O", 0.5584, 0.389, 0.6912], ["Ho", 0.8418, 0.9834, 0.9362], ["O", 0.6458, 0.8151, 0.6453], ["O", 0.3462, 0.6221, 0.648], ["O", 0.3479, 0.2042, 0.6491], ["O", 0.3836, 0.2648, 0.8246], ["O", 0.0997, 0.1931, 0.8513], ["O", 0.6522, 0.3568, 0.9576], ["Ga", 0.1035, 0.7922, 0.8057], ["O", 0.2851, 0.3939, 0.6991], ["O", 0.6524, 0.8364, 0.959], ["O", 0.982, 0.984, 0.6507], ["O", 0.1541, 0.3306, 0.9576], ["O", 0.9018, 0.6986, 0.6929], ["O", 0.1044, 0.7596, 0.903], ["O", 0.1977, 0.8896, 0.6482], ["O", 0.6228, 0.5569, 0.762], ["O", 0.2323, 0.6593, 0.6969], ["O", 0.3435, 0.2744, 0.7624], ["O", 0.9624, 0.9213, 0.9033], ["Ho", 0.8885, 0.3532, 0.7415], ["O", 0.504, 0.0038, 0.96], ["Ho", 0.2637, 0.7832, 0.8708], ["Ho", 0.4637, 0.4844, 0.7998], ["O", 0.4325, 0.9348, 0.8371], ["O", 0.4434, 0.6331, 0.8335], ["O", 0.5687, 0.6683, 0.6959], ["O", 0.1969, 0.3385, 0.6455], ["O", 0.6659, 0.3131, 0.645], ["Ho", 0.1366, 0.4571, 0.6738], ["Ga", 0.9868, 0.3119, 0.9397], ["Ga", 0.6874, 0.5336, 0.9416], ["O", 0.0193, 0.0043, 0.9611], ["O", 0.0137, 0.1525, 0.7757], ["O", 0.7047, 0.2235, 0.6999], ["O", 0.7864, 0.1383, 0.7508], ["O", 0.666, 0.253, 0.8945], ["O", 0.1764, 0.9782, 0.7932], ["Ho", 0.9085, 0.0499, 0.7332], ["O", 0.7939, 0.811, 0.8548], ["Ho", 0.5004, 0.1638, 0.6726], ["O", 0.3308, 0.1772, 0.93], ["Ho", 0.1101, 0.7513, 0.6819], ["Ho", 0.8918, 0.688, 0.7433], ["Ho", 0.5559, 0.3582, 0.7387], ["O", 0.7608, 0.9849, 0.6949], ["O", 0.7361, 0.6114, 0.6459], ["O", 0.5048, 0.9888, 0.6501], ["O", 0.1144, 0.4799, 0.7507]]}, "structure_after_r2scan": {"lattice_angstrom": [[9.567, 5.524, 0.0], [-9.567, 5.524, 0.0], [0.0, 0.0, 46.144]], "sites_fractional": [["Ga", 0.9998, 0.5084, 0.612], ["Ga", 0.1704, 0.8424, 0.6104], ["Ga", 0.9945, 0.996, 0.6108], ["Ga", 0.1642, 0.3317, 0.607], ["Ga", 0.336, 0.6634, 0.6099], ["Ga", 0.3328, 0.1696, 0.6096], ["Ga", 0.5022, 0.5026, 0.5978], ["Ga", 0.6637, 0.8372, 0.6079], ["Ga", 0.5004, 0.9999, 0.6106], ["Ga", 0.6688, 0.3318, 0.6072], ["Ga", 0.8195, 0.6604, 0.6101], ["Ga", 0.8378, 0.1742, 0.6101], ["N", 0.1698, 0.6709, 0.597], ["N", 0.3379, 0.0069, 0.5949], ["N", 0.1631, 0.1623, 0.595], ["N", 0.3318, 0.4984, 0.5928], ["N", 0.4952, 0.8329, 0.5946], ["N", 0.5005, 0.3333, 0.5936], ["N", 0.6661, 0.6726, 0.5921], ["N", 0.834, 0.0043, 0.5953], ["N", 0.6673, 0.1638, 0.5946], ["N", 0.8345, 0.5028, 0.5951], ["N", 0.9935, 0.8284, 0.5964], ["N", 0.0028, 0.3436, 0.5949], ["Ga", 0.1665, 0.6671, 0.5535], ["Ga", 0.3345, 0.0006, 0.5527], ["Ga", 0.1658, 0.165, 0.5525], ["Ga", 0.3306, 0.5002, 0.5505], ["Ga", 0.499, 0.8337, 0.5524], ["Ga", 0.4997, 0.3302, 0.5508], ["Ga", 0.6698, 0.6704, 0.5503], ["Ga", 0.8344, 0.0016, 0.5527], ["Ga", 0.6667, 0.1647, 0.5525], ["Ga", 0.8348, 0.5011, 0.5526], ["Ga", 0.9993, 0.8329, 0.5533], ["Ga", 0.9994, 0.3352, 0.5526], ["N", 0.0, 0.5, 0.5379], ["N", 0.1667, 0.8333, 0.5379], ["N", 0.0, 0.0, 0.5379], ["N", 0.1667, 0.3333, 0.5379], ["N", 0.3333, 0.6667, 0.5379], ["N", 0.3333, 0.1667, 0.5379], ["N", 0.5, 0.5, 0.5379], ["N", 0.6667, 0.8333, 0.5379], ["N", 0.5, 0.0, 0.5379], ["N", 0.6667, 0.3333, 0.5379], ["N", 0.8333, 0.6667, 0.5379], ["N", 0.8333, 0.1667, 0.5379], ["Ga", 0.0, 0.5, 0.4955], ["Ga", 0.1667, 0.8333, 0.4955], ["Ga", 0.0, 0.0, 0.4955], ["Ga", 0.1667, 0.3333, 0.4955], ["Ga", 0.3333, 0.6667, 0.4955], ["Ga", 0.3333, 0.1667, 0.4955], ["Ga", 0.5, 0.5, 0.4955], ["Ga", 0.6667, 0.8333, 0.4955], ["Ga", 0.5, 0.0, 0.4955], ["Ga", 0.6667, 0.3333, 0.4955], ["Ga", 0.8333, 0.6667, 0.4955], ["Ga", 0.8333, 0.1667, 0.4955], ["N", 0.1667, 0.6667, 0.4816], ["N", 0.3333, 1.0, 0.4816], ["N", 0.1667, 0.1667, 0.4816], ["N", 0.3333, 0.5, 0.4816], ["N", 0.5, 0.8333, 0.4816], ["N", 0.5, 0.3333, 0.4816], ["N", 0.6667, 0.6667, 0.4816], ["N", 0.8333, 1.0, 0.4816], ["N", 0.6667, 0.1667, 0.4816], ["N", 0.8333, 0.5, 0.4816], ["N", 0.0, 0.8333, 0.4816], ["N", 1.0, 0.3333, 0.4816], ["Ga", 0.1667, 0.6667, 0.4392], ["Ga", 0.3333, 1.0, 0.4392], ["Ga", 0.1667, 0.1667, 0.4392], ["Ga", 0.3333, 0.5, 0.4392], ["Ga", 0.5, 0.8333, 0.4392], ["Ga", 0.5, 0.3333, 0.4392], ["Ga", 0.6667, 0.6667, 0.4392], ["Ga", 0.8333, 1.0, 0.4392], ["Ga", 0.6667, 0.1667, 0.4392], ["Ga", 0.8333, 0.5, 0.4392], ["Ga", 0.0, 0.8333, 0.4392], ["Ga", 1.0, 0.3333, 0.4392], ["N", 0.0, 0.5, 0.4253], ["N", 0.1667, 0.8333, 0.4253], ["N", 0.0, 0.0, 0.4253], ["N", 0.1667, 0.3333, 0.4253], ["N", 0.3333, 0.6667, 0.4253], ["N", 0.3333, 0.1667, 0.4253], ["N", 0.5, 0.5, 0.4253], ["N", 0.6667, 0.8333, 0.4253], ["N", 0.5, 0.0, 0.4253], ["N", 0.6667, 0.3333, 0.4253], ["N", 0.8333, 0.6667, 0.4253], ["N", 0.8333, 0.1667, 0.4253], ["Ga", 0.0, 0.5, 0.3829], ["Ga", 0.1667, 0.8333, 0.3829], ["Ga", 0.0, 0.0, 0.3829], ["Ga", 0.1667, 0.3333, 0.3829], ["Ga", 0.3333, 0.6667, 0.3829], ["Ga", 0.3333, 0.1667, 0.3829], ["Ga", 0.5, 0.5, 0.3829], ["Ga", 0.6667, 0.8333, 0.3829], ["Ga", 0.5, 0.0, 0.3829], ["Ga", 0.6667, 0.3333, 0.3829], ["Ga", 0.8333, 0.6667, 0.3829], ["Ga", 0.8333, 0.1667, 0.3829], ["N", 0.1667, 0.6667, 0.369], ["N", 0.3333, 1.0, 0.369], ["N", 0.1667, 0.1667, 0.369], ["N", 0.3333, 0.5, 0.369], ["N", 0.5, 0.8333, 0.369], ["N", 0.5, 0.3333, 0.369], ["N", 0.6667, 0.6667, 0.369], ["N", 0.8333, 1.0, 0.369], ["N", 0.6667, 0.1667, 0.369], ["N", 0.8333, 0.5, 0.369], ["N", 0.0, 0.8333, 0.369], ["N", 1.0, 0.3333, 0.369], ["H", 0.3333, 1.0, 0.3469], ["H", 0.1667, 0.1667, 0.3469], ["H", 0.3333, 0.5, 0.3469], ["H", 0.5, 0.8333, 0.3469], ["H", 0.6667, 0.6667, 0.3469], ["H", 0.6667, 0.1667, 0.3469], ["H", 0.8333, 0.5, 0.3469], ["H", 0.0, 0.8333, 0.3469], ["H", 1.0, 0.3333, 0.3469], ["Ga", 0.9975, 0.4928, 0.9992], ["Ga", 0.1649, 0.8262, 0.9994], ["Ga", 0.0017, 0.9969, 0.0005], ["Ga", 0.1643, 0.3328, 0.9979], ["Ga", 0.3331, 0.666, 0.9983], ["Ga", 0.3337, 0.1656, 0.0067], ["Ga", 0.5023, 0.5023, 0.9982], ["Ga", 0.6636, 0.8305, 0.9984], ["Ga", 0.5034, 0.9987, 0.9989], ["Ga", 0.6709, 0.3379, 0.9973], ["Ga", 0.8369, 0.6692, 0.9985], ["Ga", 0.8348, 0.1643, 0.9999], ["N", 0.1652, 0.6607, 0.0136], ["N", 0.3342, 0.9978, 0.0133], ["N", 0.1676, 0.1684, 0.0138], ["N", 0.3339, 0.4979, 0.0122], ["N", 0.4989, 0.832, 0.0136], ["N", 0.5021, 0.3345, 0.013], ["N", 0.6667, 0.6656, 0.0131], ["N", 0.8326, 0.9956, 0.0136], ["N", 0.6681, 0.1698, 0.0125], ["N", 0.8342, 0.5001, 0.0131], ["N", 0.0023, 0.8316, 0.0143], ["N", 0.001, 0.3297, 0.0143], ["Ga", 0.1664, 0.6652, 0.0557], ["Ga", 0.3334, 0.9976, 0.0565], ["Ga", 0.165, 0.1674, 0.0567], ["Ga", 0.3334, 0.5, 0.0551], ["Ga", 0.4999, 0.8327, 0.0557], ["Ga", 0.5026, 0.3358, 0.0563], ["Ga", 0.6671, 0.6672, 0.0554], ["Ga", 0.8325, 0.9989, 0.0558], ["Ga", 0.6671, 0.1677, 0.0553], ["Ga", 0.8339, 0.5004, 0.0554], ["Ga", 0.9998, 0.8323, 0.056], ["Ga", 0.0003, 0.3332, 0.056], ["N", 0.0, 0.5, 0.0702], ["N", 0.1667, 0.8333, 0.0702], ["N", 0.0, 0.0, 0.0702], ["N", 0.1667, 0.3333, 0.0702], ["N", 0.3333, 0.6667, 0.0702], ["N", 0.3333, 0.1667, 0.0702], ["N", 0.5, 0.5, 0.0702], ["N", 0.6667, 0.8333, 0.0702], ["N", 0.5, 0.0, 0.0702], ["N", 0.6667, 0.3333, 0.0702], ["N", 0.8333, 0.6667, 0.0702], ["N", 0.8333, 0.1667, 0.0702], ["Ga", 0.0, 0.5, 0.1126], ["Ga", 0.1667, 0.8333, 0.1126], ["Ga", 0.0, 0.0, 0.1126], ["Ga", 0.1667, 0.3333, 0.1126], ["Ga", 0.3333, 0.6667, 0.1126], ["Ga", 0.3333, 0.1667, 0.1126], ["Ga", 0.5, 0.5, 0.1126], ["Ga", 0.6667, 0.8333, 0.1126], ["Ga", 0.5, 0.0, 0.1126], ["Ga", 0.6667, 0.3333, 0.1126], ["Ga", 0.8333, 0.6667, 0.1126], ["Ga", 0.8333, 0.1667, 0.1126], ["N", 0.1667, 0.6667, 0.1264], ["N", 0.3333, 1.0, 0.1264], ["N", 0.1667, 0.1667, 0.1264], ["N", 0.3333, 0.5, 0.1264], ["N", 0.5, 0.8333, 0.1264], ["N", 0.5, 0.3333, 0.1264], ["N", 0.6667, 0.6667, 0.1264], ["N", 0.8333, 1.0, 0.1264], ["N", 0.6667, 0.1667, 0.1264], ["N", 0.8333, 0.5, 0.1264], ["N", 0.0, 0.8333, 0.1264], ["N", 1.0, 0.3333, 0.1264], ["Ga", 0.1667, 0.6667, 0.1689], ["Ga", 0.3333, 1.0, 0.1689], ["Ga", 0.1667, 0.1667, 0.1689], ["Ga", 0.3333, 0.5, 0.1689], ["Ga", 0.5, 0.8333, 0.1689], ["Ga", 0.5, 0.3333, 0.1689], ["Ga", 0.6667, 0.6667, 0.1689], ["Ga", 0.8333, 1.0, 0.1689], ["Ga", 0.6667, 0.1667, 0.1689], ["Ga", 0.8333, 0.5, 0.1689], ["Ga", 0.0, 0.8333, 0.1689], ["Ga", 1.0, 0.3333, 0.1689], ["N", 0.0, 0.5, 0.1827], ["N", 0.1667, 0.8333, 0.1827], ["N", 0.0, 0.0, 0.1827], ["N", 0.1667, 0.3333, 0.1827], ["N", 0.3333, 0.6667, 0.1827], ["N", 0.3333, 0.1667, 0.1827], ["N", 0.5, 0.5, 0.1827], ["N", 0.6667, 0.8333, 0.1827], ["N", 0.5, 0.0, 0.1827], ["N", 0.6667, 0.3333, 0.1827], ["N", 0.8333, 0.6667, 0.1827], ["N", 0.8333, 0.1667, 0.1827], ["Ga", 0.0, 0.5, 0.2251], ["Ga", 0.1667, 0.8333, 0.2251], ["Ga", 0.0, 0.0, 0.2251], ["Ga", 0.1667, 0.3333, 0.2251], ["Ga", 0.3333, 0.6667, 0.2251], ["Ga", 0.3333, 0.1667, 0.2251], ["Ga", 0.5, 0.5, 0.2251], ["Ga", 0.6667, 0.8333, 0.2251], ["Ga", 0.5, 0.0, 0.2251], ["Ga", 0.6667, 0.3333, 0.2251], ["Ga", 0.8333, 0.6667, 0.2251], ["Ga", 0.8333, 0.1667, 0.2251], ["N", 0.1667, 0.6667, 0.239], ["N", 0.3333, 1.0, 0.239], ["N", 0.1667, 0.1667, 0.239], ["N", 0.3333, 0.5, 0.239], ["N", 0.5, 0.8333, 0.239], ["N", 0.5, 0.3333, 0.239], ["N", 0.6667, 0.6667, 0.239], ["N", 0.8333, 1.0, 0.239], ["N", 0.6667, 0.1667, 0.239], ["N", 0.8333, 0.5, 0.239], ["N", 0.0, 0.8333, 0.239], ["N", 1.0, 0.3333, 0.239], ["H", 0.3333, 1.0, 0.2611], ["H", 0.1667, 0.1667, 0.2611], ["H", 0.3333, 0.5, 0.2611], ["H", 0.5, 0.8333, 0.2611], ["H", 0.6667, 0.6667, 0.2611], ["H", 0.6667, 0.1667, 0.2611], ["H", 0.8333, 0.5, 0.2611], ["H", 0.0, 0.8333, 0.2611], ["H", 1.0, 0.3333, 0.2611], ["O", 0.8977, 0.3654, 0.7923], ["O", 0.8381, 0.501, 0.8573], ["Ho", 0.8245, 0.1382, 0.7982], ["O", 0.834, 0.6745, 0.9591], ["O", 0.1312, 0.1213, 0.7207], ["Ho", 0.6126, 0.0647, 0.8685], ["O", 0.333, 0.6689, 0.9586], ["Ho", 0.2505, 0.0393, 0.7475], ["O", 0.655, 0.8927, 0.8936], ["O", 0.4335, 0.9717, 0.9002], ["O", 0.491, 0.8545, 0.7244], ["O", 0.4306, 0.1285, 0.7193], ["O", 0.6343, 0.5339, 0.8328], ["O", 0.3994, 0.9621, 0.7699], ["Ho", 0.161, 0.1681, 0.6727], ["O", 0.5103, 0.4948, 0.9572], ["O", 0.8858, 0.2251, 0.6477], ["O", 0.9962, 0.2881, 0.7065], ["O", 0.8038, 0.4844, 0.7291], ["O", 0.4212, 0.4424, 0.8866], ["Ho", 0.5758, 0.0666, 0.7412], ["O", 0.9106, 0.1619, 0.9067], ["Ho", 0.9215, 0.0398, 0.8707], ["O", 0.6351, 0.2482, 0.8351], ["O", 0.0679, 0.4311, 0.9066], ["Ho", 0.4588, 0.1297, 0.8071], ["Ho", 0.5274, 0.1624, 0.9312], ["O", 0.6128, 0.2563, 0.7723], ["Ho", 0.7777, 0.4654, 0.8114], ["Ho", 0.1834, 0.1874, 0.8127], ["O", 0.7022, 0.5732, 0.901], ["Ho", 0.9241, 0.724, 0.8756], ["O", 0.8192, 0.1425, 0.8465], ["O", 0.2455, 0.4087, 0.8112], ["O", 0.0062, 0.5452, 0.6544], ["Ho", 0.472, 0.5028, 0.671], ["O", 0.8282, 0.8436, 0.7376], ["Ho", 0.6019, 0.7469, 0.7452], ["O", 0.223, 0.7254, 0.7959], ["O", 0.3279, 0.6745, 0.8965], ["O", 0.9931, 0.4627, 0.9599], ["Ho", 0.9084, 0.3555, 0.873], ["Ho", 0.6083, 0.6919, 0.8704], ["O", 0.134, 0.8186, 0.7328], ["O", 0.8513, 0.1576, 0.9607], ["Ho", 0.3365, 0.3658, 0.9301], ["Ho", 0.2082, 0.344, 0.7419], ["O", 0.945, 0.665, 0.7897], ["Ho", 0.1404, 0.949, 0.9313], ["Ga", 0.822, 0.1724, 0.6836], ["O", 0.653, 0.9254, 0.7836], ["O", 0.0927, 0.4969, 0.8472], ["Ho", 0.454, 0.8081, 0.805], ["Ho", 0.2538, 0.4554, 0.8617], ["Ho", 0.1202, 0.501, 0.8007], ["Ho", 0.489, 0.8309, 0.9299], ["O", 0.1677, 0.8136, 0.9603], ["Ho", 0.2779, 0.7307, 0.7448], ["Ho", 0.4858, 0.813, 0.6768], ["Ho", 0.1502, 0.6297, 0.9332], ["Ho", 0.7832, 0.4853, 0.6779], ["Ho", 0.5931, 0.3846, 0.8672], ["O", 0.1037, 0.8097, 0.8452], ["Ho", 0.7995, 0.8211, 0.6764], ["O", 0.4079, 0.6427, 0.771], ["O", 0.5646, 0.399, 0.6926], ["Ho", 0.8448, 0.9769, 0.9363], ["O", 0.647, 0.8203, 0.6467], ["O", 0.3517, 0.6262, 0.649], ["O", 0.3476, 0.204, 0.6498], ["O", 0.4014, 0.2776, 0.8239], ["O", 0.1182, 0.2112, 0.8548], ["O", 0.6571, 0.3558, 0.9569], ["Ga", 0.112, 0.806, 0.8061], ["O", 0.2929, 0.4069, 0.6991], ["O", 0.6541, 0.8364, 0.9586], ["O", 0.9872, 0.9922, 0.6514], ["O", 0.1589, 0.3266, 0.9572], ["O", 0.9045, 0.7081, 0.6943], ["O", 0.11, 0.7637, 0.9027], ["O", 0.1937, 0.8872, 0.6486], ["O", 0.6283, 0.5667, 0.7635], ["O", 0.2439, 0.6758, 0.6974], ["O", 0.3514, 0.2915, 0.763], ["O", 0.9683, 0.9226, 0.9039], ["Ho", 0.8975, 0.3652, 0.7425], ["O", 0.5076, 0.0022, 0.9593], ["Ho", 0.2737, 0.8055, 0.871], ["Ho", 0.4705, 0.4965, 0.8018], ["O", 0.4431, 0.9506, 0.8371], ["O", 0.4493, 0.6514, 0.8365], ["O", 0.5778, 0.6824, 0.6977], ["O", 0.1876, 0.3395, 0.6463], ["O", 0.6666, 0.3237, 0.646], ["Ho", 0.1468, 0.47, 0.6752], ["Ga", 0.9896, 0.305, 0.9388], ["Ga", 0.6882, 0.5327, 0.9411], ["O", 0.0206, 0.999, 0.9614], ["O", 0.0243, 0.1719, 0.7779], ["O", 0.7077, 0.2299, 0.7007], ["O", 0.7943, 0.1493, 0.7512], ["O", 0.6673, 0.2534, 0.8937], ["O", 0.1889, 0.9956, 0.7945], ["Ho", 0.9176, 0.0608, 0.7352], ["O", 0.8147, 0.8205, 0.8545], ["Ho", 0.5058, 0.1735, 0.6737], ["O", 0.3334, 0.1694, 0.932], ["Ho", 0.1114, 0.7565, 0.683], ["Ho", 0.8969, 0.6977, 0.7443], ["Ho", 0.5624, 0.3692, 0.7401], ["O", 0.7788, 0.9981, 0.6964], ["O", 0.7401, 0.6201, 0.6474], ["O", 0.5041, 0.9941, 0.6513], ["O", 0.1251, 0.4926, 0.7508]]}, "definitions": "The barrier for holes is the channel's valence edge less the insulator's, and that for electrons is the insulator's conduction edge less the channel's. By our own rule, the glass's valence edge passes over one filled level for every 20 anions, which in oxides usually puts it 0.2 to 0.7 eV under the highest, and with nitrogen can put it further. Its conduction edge passes over up to as many empty levels that are spread over fewer than ten atoms.", "run_times": ["r²SCAN and HSE06 on the channel's crystal in our DFT code (4 atoms): 11 s on 16 vCPUs (Intel Xeon).", "melt, quench and vibrations of the glass with PET-MAD, 6 runs (100 atoms): 1,534 to 1,810 s each on 4 vCPUs (AMD EPYC).", "r²SCAN relaxation of the glass in our DFT code, 6 runs (100 atoms): 187 to 495 s each on 16 vCPUs (AMD EPYC, Intel Xeon).", "levels of the glass in our DFT code, once with HSE06 and twice with dielectric-dependent PBE0, 6 runs (100 atoms): 275 to 605 s each on 16 vCPUs (AMD EPYC, Intel Xeon).", "melt and quench of the insulator on the channel with PET-MAD, 10 runs (282 atoms): 1,036 to 2,032 s each on 16 vCPUs (AMD EPYC, Intel Xeon).", "r²SCAN relaxation of the stack in our DFT code, 10 runs (372 atoms): 515 to 974 s each on 16 vCPUs (Intel Xeon)."]}